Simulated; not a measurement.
{"formula": "Y4Pd3Pt", "space_group": "Pm", "property": "relaxed structure and formation energy", "method": {"name": "r²SCAN", "program": "dft", "known_error": "On alloys and other crystals with few anions or none in our tests, it missed measured formation enthalpies by 0.05 eV per atom and volumes by 1.5% on average. Its competing phases and elements may have used any of our builds. Put on one zero, their energies agreed within 0.13 meV per atom in nine of ten, but about one magnetic run in fifty ended in another state."}, "notes": ["A learned potential took the relaxation's first steps, and DFT finished it. No distortion of lower symmetry was looked for, except any that an order of spins or orbitals brings, so the crystal may be unstable against one.", "The values with spin–orbit coupling rest on a further run, with no atom moved. All the others leave it out.", "The hull is built from a list of measured and predicted phases of these elements, in the same method. Most of those were relaxed by a learned potential and then loosely by DFT, which in a few left the potential's cell as it was.", "In our tests the cohesive energies of 22 transition metals missed by 0.4 eV per atom on average, and a compound carries its elements' errors in proportion.", "The states at the Fermi level are averaged over about 0.1 eV.", "A label such as Y1 counts that element's sites, in the structure's order.", "The formation energy is relative to hcp Y (ferromagnetic in r²SCAN, unlike the real metal; the moments lower that metal by about 40 meV per Y atom), fcc Pd (ferromagnetic in r²SCAN, unlike the real metal; the moments lower that metal by about 10 meV per Pd atom) and fcc Pt.", "Our list of phases has no other structure of this formula, so none was compared."], "values": {"formation_energy_eV_per_atom": -1.037, "energy_above_hull_meV_per_atom": 0, "cohesive_energy_eV_per_atom": 5.34, "band_gap_eV": 0.0, "states_at_fermi_level_per_eV_per_atom": 0.63, "unenhanced_sommerfeld_coefficient_mJ_per_K2_per_mol_of_atoms": 1.49, "density_g_per_cm3": 8.14, "volume_Å3_per_atom": 22.2, "magnetic_order": "none", "formation_energy_with_spin_orbit_eV_per_atom": -1.028, "band_gap_with_spin_orbit_eV": 0.0, "states_at_fermi_level_with_spin_orbit_per_eV_per_atom": 0.62, "dimensions_of_bonding": 3, "is_polar": true, "nearest_neighbours_Å": {"Y–Pd": 2.87, "Pd–Pd": 2.88, "Y–Pt": 2.89}, "neighbours": {"Y1 and Y2": "5 Pd at 2.87 to 3.01 Å, 2 Pt at 2.97 to 2.98 Å and 8 Y at 3.65 to 3.81 Å", "Y3": "6 Pd at 2.90 to 3.00 Å, 1 Pt at 2.98 Å and 8 Y at 3.69 to 3.81 Å", "Y4": "2 Pt at 2.89 and 3.00 Å, 5 Pd (3 at 2.99 and 2 at 3.01 Å) and 8 Y at 3.69 to 3.76 Å", "Pd1": "7 Y at 2.87 to 3.00 Å and 2 Pt at 2.91 Å", "Pd2 and Pd3": "2 Pd at 2.88 Å and 7 Y at 2.90 to 3.01 Å", "Pt": "7 Y at 2.89 to 3.00 Å and 2 Pd at 2.91 Å"}, "lowest_mixture_of_other_formulas": [{"formula": "Y3Pd2Pt", "space_group": "P2_1/m", "share_of_atoms": 0.75, "formation_energy_eV_per_atom": -1.073, "structure_is_by_analogy": true}, {"formula": "YPd", "space_group": "Cmcm", "share_of_atoms": 0.25, "formation_energy_eV_per_atom": -0.921, "structure_is_from": "the Materials Project"}], "energy_above_that_mixture_meV_per_atom": -2}, "structure": {"cell": {"a": 5.549, "b": 4.559, "c": 7.019, "beta": 90.14}, "sites": [["Y", "1a", 0, 0, 0], ["Y", "1a", 0.2109, 0, 0.5083], ["Y", "1b", 0.4946, 0.5, 0.136], ["Y", "1b", 0.7138, 0.5, 0.6379], ["Pd", "1a", 0.5113, 0, 0.8631], ["Pd", "1a", 0.7025, 0, 0.3581], ["Pd", "1b", 0.0041, 0.5, 0.2792], ["Pt", "1b", 0.2029, 0.5, 0.7787]], "relaxed_in": "r²SCAN", "before_relaxation": {"source": "a calculated one from the Open Quantum Materials Database", "space_group": "Pm", "cell": {"a": 5.583, "b": 4.576, "c": 7.014, "beta": 90.08}, "sites": [["Y", "1a", 0, 0, 0], ["Y", "1a", 0.2104, 0, 0.5079], ["Y", "1b", 0.4964, 0.5, 0.1367], ["Y", "1b", 0.7135, 0.5, 0.6391], ["Pd", "1a", 0.5097, 0, 0.8631], ["Pd", "1a", 0.7025, 0, 0.3611], ["Pd", "1b", 0.0069, 0.5, 0.2794], ["Pt", "1b", 0.2013, 0.5, 0.7791]]}}, "notes_on_the_results": {"notes": ["The relaxed crystal is itself among the listed phases, one from OQMD.", "No lower state came from starting with parallel or opposed spins."]}, "run_times": {"relaxation_and_ground_state": ["The learned potential PET-MAD, first guess at the structure, which DFT may not use (8 atoms): 10 s on 4 vCPUs (Intel Xeon).", "r²SCAN single point, 12 runs (8 atoms): from 17 s (180 k-points, light settings) to 34 s (180 k-points, spin-polarised, light settings) on 4 vCPUs (AMD EPYC), summing to 5.8 min.", "r²SCAN single point (8 atoms, 480 k-points): 14 s on 16 vCPUs (AMD EPYC).", "r²SCAN relaxation (8 atoms, 224 k-points, 6 steps): 16 s on 16 vCPUs (AMD EPYC).", "r²SCAN single point with band energies (8 atoms, 240 k-points, bands at 356 k-points): 18 s on 16 vCPUs (AMD EPYC).", "r²SCAN single point with density of states (8 atoms, 96 k-points, 768-point k-mesh for the density of states): 14 s on 16 vCPUs (AMD EPYC).", "r²SCAN+SOC single point with density of states (8 atoms, 96 k-points, 768-point k-mesh for the density of states): 42 s on 16 vCPUs (AMD EPYC).", "Together these used 52 vCPU-minutes."]}}